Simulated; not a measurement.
{"formula": "YRuIn4", "space_group": "Pmma", "property": "relaxed structure and formation energy", "method": {"name": "r²SCAN", "program": "dft", "known_error": "On alloys and other crystals with few anions or none in our tests, it missed measured formation enthalpies by 0.05 eV per atom and volumes by 1.5% on average. Its competing phases and elements may have used any of our builds. Put on one zero, their energies agreed within 0.13 meV per atom in nine of ten, but about one magnetic run in fifty ended in another state."}, "notes": ["A learned potential took the relaxation's first steps, and DFT finished it. No distortion of lower symmetry was looked for, except any that an order of spins or orbitals brings, so the crystal may be unstable against one.", "The hull is built from a list of measured and predicted phases of these elements, in the same method. Most of those were relaxed by a learned potential and then loosely by DFT, which in a few left the potential's cell as it was.", "In our tests the cohesive energies of 22 transition metals missed by 0.4 eV per atom on average, and a compound carries its elements' errors in proportion.", "The states at the Fermi level are averaged over about 0.1 eV.", "A label such as In1 counts that element's sites, in the structure's order.", "The formation energy is relative to hcp Y (ferromagnetic in r²SCAN, unlike the real metal; the moments lower that metal by about 40 meV per Y atom), hcp Ru and tetragonal In.", "Our list of phases has no other structure of this formula, so none was compared."], "values": {"formation_energy_eV_per_atom": -0.382, "energy_above_hull_meV_per_atom": 32, "cohesive_energy_eV_per_atom": 3.72, "band_gap_eV": 0.0, "states_at_fermi_level_per_eV_per_atom": 0.31, "unenhanced_sommerfeld_coefficient_mJ_per_K2_per_mol_of_atoms": 0.73, "density_g_per_cm3": 7.97, "volume_Å3_per_atom": 22.53, "magnetic_order": "none", "dimensions_of_bonding": 3, "is_polar": false, "nearest_neighbours_Å": {"Ru–In": 2.61, "Y–Ru": 2.91}, "neighbours": {"Y": "1 Ru at 2.91 Å and 12 In at 3.26 to 3.62 Å", "Ru": "8 In (2 at 2.61, 4 at 2.81 and 2 at 2.90 Å) and 1 Y at 2.91 Å", "In1": "2 Ru at 2.61 Å (180° apart), 8 In (4 at 3.08 and 4 at 3.21 Å) and 2 Y at 3.62 Å [cuboctahedron]", "In2": "2 Ru at 2.90 Å, 8 In (4 at 3.08, 2 at 3.20 and 2 at 3.27 Å) and 2 Y at 3.26 Å [distorted cuboctahedron]", "In3": "2 Ru at 2.81 Å, 6 In at 2.89 to 3.27 Å and 4 Y (2 at 3.39 and 2 at 3.50 Å)"}, "lowest_mixture_of_other_formulas": [{"formula": "Y2RuIn8", "space_group": "P4/mmm", "share_of_atoms": 0.917, "formation_energy_eV_per_atom": -0.451, "structure_is_from": "Alexandria"}, {"formula": "Ru", "share_of_atoms": 0.083}], "energy_above_that_mixture_meV_per_atom": 32}, "structure": {"cell": {"a": 8.594, "b": 4.305, "c": 7.308}, "sites": [["Y", "2e", 0.25, 0, 0.3988], ["Ru", "2e", 0.25, 0, 0.7975], ["In", "2a", 0, 0, 0], ["In", "2f", 0.25, 0.5, 0.0629], ["In", "4j", 0.0637, 0.5, 0.6833]], "relaxed_in": "r²SCAN", "before_relaxation": {"source": "a calculated one from the Alexandria database", "space_group": "Pmma", "cell": {"a": 8.697, "b": 4.302, "c": 7.376}, "sites": [["Y", "2e", 0.25, 0, 0.4004], ["Ru", "2e", 0.25, 0, 0.7988], ["In", "2a", 0, 0, 0], ["In", "2f", 0.25, 0.5, 0.0663], ["In", "4j", 0.0632, 0.5, 0.6827]]}}, "notes_on_the_results": {"notes": ["No lower state came from starting with parallel or opposed spins."]}, "run_times": {"relaxation_and_ground_state": ["The learned potential PET-MAD, first guess at the structure, which DFT may not use (12 atoms): 11 s on 4 vCPUs (AMD EPYC).", "r²SCAN single point, 8 runs (12 atoms): from 12 s (112 k-points, light settings) to 31 s (112 k-points, spin-polarised, light settings) on 4 vCPUs (AMD EPYC), summing to 2.6 min.", "r²SCAN single point, 4 runs (24 atoms, spin-polarised, light settings): from 13 s to 21 s (both of those: 72 k-points) on 16 vCPUs, summing to 71 s.", "r²SCAN relaxation, 2 runs (12 atoms): 20 s (144 k-points, 6 steps) and 22 s (320 k-points, 5 steps) on 16 vCPUs.", "r²SCAN single point with band energies (12 atoms, 168 k-points, bands at 170 k-points): 12 s on 16 vCPUs (AMD EPYC).", "Together these used 45 vCPU-minutes."]}}